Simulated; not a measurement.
{"formula": "La6GeSb2Te3", "space_group": "C2/m", "property": "plasma frequency and Fermi velocity", "method": {"name": "r²SCAN+rVV10", "program": "The DFT code and BoltzTraP2 26.3.1", "known_error": "In our tests on 28 metals, its plasma frequencies missed the measured ones by 13% in the median and were mostly too high, most of all in the magnets Fe and FeSn, at 1.7 and 2.6 times the measured."}, "notes": ["BoltzTraP2 interpolated the bands from 1102 irreducible k-points. The sums over the Fermi surface are at 300 K, without spin–orbit coupling. The plasma frequency is Drude's, unscreened. All electrons are taken to have one mean free path λ, which isn't calculated. Correlations that make electrons heavier are left out."], "structure": {"cell": {"a": 19.929, "b": 4.557, "c": 9.164, "beta": 103.42}, "sites": [["La", "4i", 0.1579, 0, 0.0833], ["La", "4i", 0.1678, 0, 0.579], ["La", "4i", 0.4995, 0, 0.7703], ["Ge", "2a", 0, 0, 0], ["Sb", "4i", 0.3336, 0, 0.6663], ["Te", "2c", 0, 0, 0.5], ["Te", "4i", 0.3307, 0, 0.1657]], "relaxed_in": "r²SCAN+rVV10", "starting_structure": "a calculated one from the Alexandria database"}, "values": {"plasma_frequency_eV": 3.25, "rms_fermi_velocity_1e5_m_per_s": 6.21, "resistivity_times_mean_free_path_1e-16_ohm_m2": 29.5, "lowest_plasma_frequency_eV": 3.17, "highest_plasma_frequency_eV": 3.37, "resistivity_times_mean_free_path_along_best_axis_1e-16_ohm_m2": 27.7, "resistivity_times_mean_free_path_along_worst_axis_1e-16_ohm_m2": 31.0}, "ground_state": {"method": "r²SCAN+rVV10", "program": "dft", "energy_above_hull_meV_per_atom": 6, "magnetic_order": "none"}, "notes_on_the_results": {"notes": ["The plasma frequency is 3.37 eV along b, 3.22 at 26° from [101] and 3.17 at 16° from [10−1], with a root mean square of 3.25. On their own k-mesh, these sums have 0.35 states per eV and atom at the Fermi level.", "The resistivity times λ is 27.7 × 10⁻¹⁶ Ω m² along b, 29.9 at 30° from the normal to the ab plane and 31.0 at 8° from [10−1], with a harmonic mean of 29.5."]}, "run_times": {"this_property": ["r²SCAN+rVV10 single point with band energies, 7 runs (12 atoms, 135 k-points): from 15 s (bands at 58 k-points) to 94 s (bands at 1,102 k-points) on 16 vCPUs (AMD EPYC), summing to 4.8 min.", "BoltzTraP2, band interpolation and Boltzmann transport, 4 runs (12 atoms, 4 bands): from 3 s (58 irreducible k-points) to 7 s (1,102 irreducible k-points) on 4 vCPUs (AMD EPYC), summing to 18 s.", "Together these used 77 vCPU-minutes."]}}